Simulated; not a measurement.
{"formula": "SrY4Mg5", "space_group": "P4/mmm", "property": "relaxed structure and formation energy", "method": {"name": "r²SCAN", "program": "dft", "known_error": "On alloys and other crystals with few anions or none in our tests, it missed measured formation enthalpies by 0.05 eV per atom and volumes by 1.5% on average. Its competing phases and elements may have used one too. Put on one zero, their energies agreed within 0.13 meV per atom in nine of ten, but about one magnetic run in fifty ended in another state."}, "notes": ["A learned potential took the relaxation's first steps, and DFT finished it. No distortion of lower symmetry was looked for, except any that an order of spins or orbitals brings, so the crystal may be unstable against one.", "The hull is built from a list of measured and predicted phases of these elements, in the same method. Most of those were relaxed by a learned potential and then loosely by DFT, which in a few left the potential's cell as it was.", "In our tests the cohesive energies of 22 transition metals missed by 0.4 eV per atom on average, and a compound carries its elements' errors in proportion.", "The states at the Fermi level are averaged over about 0.1 eV.", "A label such as Y1 counts that element's sites, in the structure's order.", "Our list of phases has no other structure of this formula, so none was compared."], "caution": "Some of these results are doubtful; see the notes after them.", "structure": {"cell": {"a": 3.864, "c": 19.654}, "sites": [["Sr", "1a", 0, 0, 0], ["Y", "2g", 0, 0, 0.2136], ["Y", "2g", 0, 0, 0.4043], ["Mg", "1d", 0.5, 0.5, 0.5], ["Mg", "2h", 0.5, 0.5, 0.1196], ["Mg", "2h", 0.5, 0.5, 0.3085]], "relaxed_in": "r²SCAN", "before_relaxation": {"source": "a calculated one from the Alexandria database", "space_group": "P4/mmm", "cell": {"a": 3.857, "c": 19.572}, "sites": [["Sr", "1a", 0, 0, 0], ["Y", "2g", 0, 0, 0.2155], ["Y", "2g", 0, 0, 0.4047], ["Mg", "1d", 0.5, 0.5, 0.5], ["Mg", "2h", 0.5, 0.5, 0.12], ["Mg", "2h", 0.5, 0.5, 0.3093]]}}, "values": {"formation_energy_eV_per_atom": -0.092, "energy_above_hull_meV_per_atom": 14, "cohesive_energy_eV_per_atom": 2.78, "band_gap_eV": 0.0, "states_at_fermi_level_per_eV_per_atom": 0.86, "unenhanced_sommerfeld_coefficient_mJ_per_K2_per_mol_of_atoms": 2.03, "density_g_per_cm3": 3.2, "volume_Å3_per_atom": 29.34, "magnetic_order": "ferrimagnetic", "kind_of_order_is_decided_in_this_method": false, "net_moment_μB_per_formula_unit": 0.31, "dimensions_of_bonding": 3, "is_polar": false, "nearest_neighbours_Å": {"Y–Mg": 3.3, "Sr–Mg": 3.6}, "neighbours": {"Sr": "8 Mg at 3.60 Å and 4 Sr at 3.86 Å", "Y1": "8 Mg (4 at 3.30 and 4 at 3.31 Å) and 5 Y (1 at 3.75 and 4 at 3.86 Å)", "Y2": "8 Mg at 3.32 Å and 6 Y (1 at 3.75, 1 at 3.76 and 4 at 3.86 Å)", "Mg1": "8 Y at 3.32 Å", "Mg2": "4 Y at 3.30 Å, 4 Sr at 3.60 Å and 1 Mg at 3.71 Å", "Mg3": "8 Y (4 at 3.31 and 4 at 3.32 Å) and 6 Mg (1 at 3.71, 1 at 3.76 and 4 at 3.86 Å)"}, "lowest_mixture_of_other_formulas": [{"formula": "YMg", "space_group": "Pm-3m", "share_of_atoms": 0.8, "formation_energy_eV_per_atom": -0.112, "structure_is_from": "the Materials Project"}, {"formula": "SrMg2", "space_group": "P6_3/mmc", "share_of_atoms": 0.15, "formation_energy_eV_per_atom": -0.111, "structure_is_from": "the Materials Project"}, {"formula": "Sr", "share_of_atoms": 0.05}], "energy_above_that_mixture_meV_per_atom": 14}, "notes_on_the_results": {"notes": ["The formation energy is relative to fcc Sr (ferromagnetic in r²SCAN, unlike the real metal; the moments lower it by about 8 meV per atom), hcp Y (ferromagnetic in r²SCAN, unlike the real metal; the moments lower it by about 40 meV per atom) and hcp Mg.", "The relaxed crystal is itself among the listed phases, one from Alexandria.", "The magnetic order is undecided, since a rougher run with opposed spins, which are slight within the atomic spheres, ended near or below parallel spins and wasn't followed up. DFT often gives a metal weak moments that the real one lacks, so this one's may not be real."]}, "run_times": {"relaxation_and_ground_state": ["The learned potential PET-MAD, first guess at the structure, which DFT may not use (10 atoms): 10 s on 4 vCPUs (AMD EPYC).", "r²SCAN single point, 10 runs (10 atoms): from 11 s (128 k-points, light settings) to 34 s (128 k-points, spin-polarised, light settings) on 4 vCPUs (AMD EPYC), summing to 3.4 min.", "r²SCAN single point, 6 runs (spin-polarised): from 18 s (20 atoms, 81 k-points, light settings) to 32 s (20 atoms, 98 k-points, light settings) on 16 vCPUs (AMD EPYC), summing to 2.4 min.", "r²SCAN relaxation, 2 runs (10 atoms, 128 k-points, 4 steps): 9 s and 21 s (spin-polarised) on 16 vCPUs (AMD EPYC).", "r²SCAN single point with band energies (10 atoms, 324 k-points, bands at 111 k-points, spin-polarised): 26 s on 16 vCPUs (AMD EPYC).", "Together these used 68 vCPU-minutes."]}}